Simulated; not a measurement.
{"material": "amorphous Ga₀.₇Y₀.₃O₁.₅ on GaAs", "family": "amorphous insulators on silicon, germanium and other cubic channels", "design": {"channel": "GaAs", "host": "Ga", "guest": "Y", "share": 0.3, "nitrogen": 0}, "what": "one cell of amorphous Ga₀.₇Y₀.₃O₁.₅", "formula": "Ga32Y14O69", "method": "Quenched from the melt with the learned potential PET-MAD, which also gave the vibrations, and relaxed with its cell in r²SCAN (our DFT code). The gap with vibrations is from one snapshot, so its difference from the gap at rest is noisy. A gap is at Γ. It passes over one filled level for every 20 anions, and up to as many empty ones that are spread over fewer than ten atoms. The optical permittivity is from r²SCAN in VASP.", "check_against_measurements": {"summary": "This method failed its check, against internal photoemission from one group on 12 channels and photoemission from seven groups on silicon. Between channels, a change in the insulator's conduction edge over the channel's valence edge was 0.68 eV off (root mean square), where 0.5 was allowed and predicting no change gives 0.70. A change of insulator was 0.69 eV off for electrons, against 0.64, and 0.87 for holes, against 0.92. Without silica, both were about twice as far off as predicting no change. Against internal photoemission, the conduction edges of insulators other than silica lay 0.5 eV too low on silicon, on average, and 0.5 eV too high on germanium. Barriers for holes were 0.7 eV too high on average, and Al₂O₃'s and HfO₂'s on silicon 0.9 to 2.3 eV too high. Nine of the alloy channels weren't compared, SiGe among them. The channel's gap, which the barrier for electrons subtracts, is unchecked, as are the density, the permittivity and the bonds.", "properties": {}}, "caveats": ["By our own rule, a cell is partly crystallised if its cations' strongest Bragg peak is over half a perfect crystal's. Glassy ones have 0.15 to 0.4 of it, and some lie between.", "The hybrid's gaps of these glasses can miss those of real films by about 2 eV either way. Silica's is 9.9 eV against a measured 8.9 (Afanas'ev and Stesmans, 2000)."], "quench_ps": 14.4, "partly_crystallised": false, "density_g_cm3": 5.039, "optical_permittivity_zz": 3.502, "gap_ev": {"r2scan": 3.243, "hse06": 4.322, "dielectric_dependent_pbe0": 5.401, "dielectric_dependent_pbe0_with_vibrations": 5.204}, "cations": {"Ga": {"anions_around": 4.344, "median_bond_angstrom": 1.875}, "Y": {"anions_around": 6.929, "median_bond_angstrom": 2.35}}, "largest_force_left_ev_angstrom": 0.036, "structure_from_learned_potential": {"lattice_angstrom": [[11.489, 0.0, 0.0], [0.0, 11.489, 0.0], [0.0, 0.0, 11.489]], "sites_fractional": [["O", 0.9908, 0.0353, 0.0133], ["O", 0.9506, 0.7314, 0.156], ["O", 0.3537, 0.1015, 0.5892], ["O", 0.3725, 0.0513, 0.2393], ["Ga", 0.085, 0.1665, 0.0415], ["Ga", 0.6546, 0.5072, 0.8258], ["Ga", 0.1121, 0.628, 0.8758], ["Ga", 0.3813, 0.8977, 0.9533], ["O", 0.0616, 0.9724, 0.2604], ["Y", 0.5754, 0.5139, 0.087], ["O", 0.9442, 0.9723, 0.5128], ["Ga", 0.648, 0.8352, 0.9959], ["Y", 0.4217, 0.499, 0.3608], ["O", 0.2413, 0.869, 0.5101], ["Ga", 0.4709, 0.4887, 0.6254], ["Y", 0.5565, 0.0095, 0.1976], ["Ga", 0.8458, 0.6384, 0.0809], ["O", 0.7571, 0.5957, 0.7386], ["O", 0.1395, 0.5714, 0.0273], ["Ga", 0.0305, 0.446, 0.0903], ["O", 0.7952, 0.914, 0.9792], ["Ga", 0.2231, 0.0175, 0.5526], ["O", 0.6665, 0.3925, 0.9426], ["Ga", 0.823, 0.4543, 0.2694], ["O", 0.1826, 0.1428, 0.1579], ["O", 0.3732, 0.7391, 0.966], ["Ga", 0.8185, 0.3442, 0.9793], ["Y", 0.9106, 0.3149, 0.5207], ["O", 0.1757, 0.7659, 0.8258], ["O", 0.4875, 0.3518, 0.4973], ["O", 0.3205, 0.4547, 0.5806], ["O", 0.7377, 0.6938, 0.9818], ["O", 0.5185, 0.9313, 0.0251], ["Ga", 0.798, 0.8896, 0.4765], ["O", 0.9567, 0.6628, 0.8456], ["O", 0.765, 0.3478, 0.1539], ["O", 0.8646, 0.8455, 0.3385], ["O", 0.8993, 0.6144, 0.4189], ["O", 0.7605, 0.4205, 0.4169], ["Ga", 0.2144, 0.4815, 0.7017], ["Ga", 0.2427, 0.7621, 0.3889], ["Ga", 0.0244, 0.0574, 0.3895], ["O", 0.6576, 0.7445, 0.4173], ["Y", 0.2893, 0.7648, 0.6638], ["O", 0.5341, 0.1787, 0.1203], ["O", 0.4882, 0.8427, 0.6044], ["O", 0.9818, 0.4625, 0.2448], ["O", 0.7565, 0.0626, 0.201], ["Ga", 0.1598, 0.4339, 0.3039], ["O", 0.631, 0.8275, 0.8286], ["Ga", 0.9802, 0.0352, 0.6535], ["Ga", 0.644, 0.7147, 0.261], ["Y", 0.35, 0.2372, 0.1754], ["O", 0.2636, 0.8289, 0.2465], ["O", 0.8578, 0.3798, 0.8152], ["O", 0.2447, 0.9406, 0.0308], ["O", 0.1538, 0.616, 0.6254], ["O", 0.155, 0.1521, 0.8879], ["Ga", 0.9632, 0.7212, 0.3185], ["Ga", 0.0477, 0.5713, 0.5069], ["O", 0.4181, 0.63, 0.7058], ["Y", 0.2914, 0.275, 0.5193], ["O", 0.5606, 0.5707, 0.517], ["Ga", 0.9116, 0.5241, 0.7677], ["O", 0.7423, 0.5876, 0.2067], ["O", 0.521, 0.3929, 0.2275], ["O", 0.2964, 0.3378, 0.3395], ["O", 0.097, 0.6972, 0.4026], ["Y", 0.8159, 0.7826, 0.8131], ["O", 0.8934, 0.4981, 0.0213], ["O", 0.2138, 0.3089, 0.7191], ["O", 0.5956, 0.0487, 0.7093], ["Ga", 0.8569, 0.0469, 0.9181], ["Ga", 0.6374, 0.3124, 0.4746], ["O", 0.1724, 0.3833, 0.1443], ["O", 0.6926, 0.0001, 0.4415], ["Ga", 0.2269, 0.9841, 0.1953], ["O", 0.9916, 0.2967, 0.0081], ["O", 0.672, 0.8383, 0.1669], ["O", 0.5716, 0.4147, 0.7235], ["O", 0.5023, 0.6452, 0.2271], ["Ga", 0.4083, 0.6198, 0.8664], ["Ga", 0.5152, 0.7302, 0.4969], ["Y", 0.6453, 0.2376, 0.7693], ["Ga", 0.6292, 0.2748, 0.1985], ["Ga", 0.6173, 0.8917, 0.683], ["Ga", 0.2608, 0.4495, 0.0098], ["O", 0.3129, 0.3009, 0.9861], ["O", 0.7573, 0.8203, 0.6196], ["O", 0.1502, 0.1273, 0.4624], ["Y", 0.133, 0.9499, 0.8711], ["Ga", 0.2955, 0.2377, 0.8435], ["O", 0.7855, 0.1845, 0.9039], ["O", 0.3883, 0.5216, 0.0652], ["Ga", 0.4345, 0.0552, 0.7195], ["O", 0.9095, 0.1748, 0.3834], ["O", 0.7307, 0.2672, 0.5945], ["O", 0.5528, 0.5893, 0.9122], ["O", 0.6434, 0.2141, 0.3479], ["O", 0.2543, 0.5656, 0.2854], ["Ga", 0.7656, 0.1085, 0.3536], ["Y", 0.0319, 0.2885, 0.806], ["O", 0.1338, 0.9957, 0.6847], ["O", 0.348, 0.9413, 0.7991], ["O", 0.3705, 0.6842, 0.4505], ["Y", 0.7548, 0.5949, 0.5358], ["O", 0.2806, 0.5189, 0.8521], ["O", 0.0738, 0.4775, 0.8009], ["Y", 0.8837, 0.927, 0.1619], ["Y", 0.3086, 0.6779, 0.1394], ["O", 0.9679, 0.194, 0.6567], ["O", 0.9231, 0.9655, 0.7894], ["O", 0.0904, 0.4185, 0.454], ["O", 0.9249, 0.4987, 0.6058], ["O", 0.441, 0.1933, 0.8015]]}, "structure_after_r2scan": {"lattice_angstrom": [[11.322, -0.118, 0.138], [-0.118, 11.636, -0.028], [0.138, -0.028, 11.458]], "sites_fractional": [["O", 0.9898, 0.0382, 0.0134], ["O", 0.9507, 0.7317, 0.1511], ["O", 0.3614, 0.0989, 0.5854], ["O", 0.3704, 0.051, 0.2371], ["Ga", 0.084, 0.1699, 0.043], ["Ga", 0.6553, 0.5035, 0.8249], ["Ga", 0.1121, 0.6287, 0.8783], ["Ga", 0.3806, 0.8953, 0.9523], ["O", 0.0599, 0.975, 0.2591], ["Y", 0.5741, 0.5048, 0.0898], ["O", 0.9517, 0.9757, 0.5136], ["Ga", 0.647, 0.8345, 0.9942], ["Y", 0.4139, 0.4983, 0.3654], ["O", 0.235, 0.8658, 0.5174], ["Ga", 0.4725, 0.4873, 0.6267], ["Y", 0.5553, 0.0122, 0.1917], ["Ga", 0.846, 0.6384, 0.0727], ["O", 0.7563, 0.595, 0.7354], ["O", 0.1388, 0.5682, 0.0272], ["Ga", 0.0307, 0.4443, 0.089], ["O", 0.7939, 0.9167, 0.9802], ["Ga", 0.2272, 0.0157, 0.5512], ["O", 0.6652, 0.3888, 0.9411], ["Ga", 0.8227, 0.4712, 0.2778], ["O", 0.1829, 0.1428, 0.1557], ["O", 0.3764, 0.7386, 0.9692], ["Ga", 0.8179, 0.3467, 0.9807], ["Y", 0.9076, 0.3189, 0.5193], ["O", 0.1757, 0.7683, 0.8304], ["O", 0.4848, 0.3485, 0.4982], ["O", 0.3209, 0.4563, 0.5763], ["O", 0.7427, 0.6997, 0.9759], ["O", 0.5192, 0.9344, 0.0201], ["Ga", 0.8055, 0.8934, 0.4789], ["O", 0.9568, 0.6614, 0.8442], ["O", 0.7621, 0.358, 0.1575], ["O", 0.8672, 0.8432, 0.3399], ["O", 0.8675, 0.6014, 0.3792], ["O", 0.755, 0.416, 0.4221], ["Ga", 0.2216, 0.4813, 0.7058], ["Ga", 0.2339, 0.7628, 0.3944], ["Ga", 0.028, 0.0625, 0.3882], ["O", 0.6533, 0.7472, 0.4132], ["Y", 0.2956, 0.7663, 0.6683], ["O", 0.5393, 0.181, 0.121], ["O", 0.4889, 0.841, 0.6043], ["O", 0.9849, 0.4507, 0.2449], ["O", 0.7589, 0.0568, 0.208], ["Ga", 0.1533, 0.4278, 0.3016], ["O", 0.6308, 0.8237, 0.8265], ["Ga", 0.9828, 0.0428, 0.6538], ["Ga", 0.6408, 0.7127, 0.2579], ["Y", 0.3511, 0.239, 0.175], ["O", 0.2546, 0.8268, 0.2502], ["O", 0.8575, 0.3824, 0.8081], ["O", 0.2429, 0.9399, 0.0304], ["O", 0.1658, 0.6172, 0.6317], ["O", 0.156, 0.1561, 0.8891], ["Ga", 0.9572, 0.7159, 0.3136], ["Ga", 0.0665, 0.5672, 0.5156], ["O", 0.4233, 0.6297, 0.7073], ["Y", 0.2952, 0.2717, 0.5209], ["O", 0.557, 0.5715, 0.5136], ["Ga", 0.9121, 0.5271, 0.7615], ["O", 0.7331, 0.5885, 0.194], ["O", 0.5134, 0.3878, 0.232], ["O", 0.2896, 0.3363, 0.3407], ["O", 0.0818, 0.6947, 0.414], ["Y", 0.8191, 0.7826, 0.81], ["O", 0.8948, 0.4979, 0.0193], ["O", 0.2202, 0.3103, 0.7212], ["O", 0.6011, 0.0442, 0.7129], ["Ga", 0.8554, 0.049, 0.9193], ["Ga", 0.6355, 0.3085, 0.4775], ["O", 0.1742, 0.3791, 0.1394], ["O", 0.6993, 0.0022, 0.4562], ["Ga", 0.2241, 0.9838, 0.1941], ["O", 0.9901, 0.2979, 0.007], ["O", 0.6638, 0.8371, 0.1649], ["O", 0.5698, 0.4123, 0.7236], ["O", 0.4964, 0.64, 0.2321], ["Ga", 0.4144, 0.622, 0.8682], ["Ga", 0.5111, 0.7292, 0.4947], ["Y", 0.6476, 0.2373, 0.7726], ["Ga", 0.6295, 0.2774, 0.2062], ["Ga", 0.6202, 0.8901, 0.6821], ["Ga", 0.2641, 0.4478, 0.009], ["O", 0.3258, 0.3041, 0.9839], ["O", 0.761, 0.8145, 0.6164], ["O", 0.1593, 0.1241, 0.4593], ["Y", 0.1339, 0.9535, 0.871], ["Ga", 0.2995, 0.2384, 0.844], ["O", 0.7909, 0.1873, 0.9033], ["O", 0.3869, 0.522, 0.0714], ["Ga", 0.4383, 0.0537, 0.7166], ["O", 0.9125, 0.177, 0.3861], ["O", 0.7279, 0.2625, 0.5963], ["O", 0.5555, 0.5839, 0.9169], ["O", 0.6412, 0.2086, 0.3512], ["O", 0.245, 0.5636, 0.2911], ["Ga", 0.7655, 0.1078, 0.3589], ["Y", 0.0314, 0.2891, 0.8053], ["O", 0.1367, 0.0067, 0.6874], ["O", 0.3481, 0.9407, 0.7987], ["O", 0.363, 0.686, 0.4522], ["Y", 0.7512, 0.6031, 0.5304], ["O", 0.285, 0.519, 0.8544], ["O", 0.0742, 0.4777, 0.7959], ["Y", 0.884, 0.9252, 0.1618], ["Y", 0.3101, 0.675, 0.146], ["O", 0.9705, 0.1999, 0.6528], ["O", 0.9209, 0.9701, 0.7877], ["O", 0.0881, 0.417, 0.4584], ["O", 0.9257, 0.5193, 0.5957], ["O", 0.4445, 0.1906, 0.7982]]}, "run_times": ["r²SCAN and HSE06 on the channel's crystal in our DFT code (8 atoms): 46 s on 16 vCPUs (Intel Xeon).", "melt, quench and vibrations of the glass with PET-MAD, 6 runs (115 atoms): 2,493 to 2,581 s each on 4 vCPUs (AMD EPYC).", "r²SCAN relaxation of the glass in our DFT code, 6 runs (115 atoms): 159 to 598 s each on 16 vCPUs (AMD EPYC, Intel Xeon).", "levels of the glass in our DFT code, once with HSE06 and twice with dielectric-dependent PBE0, 6 runs (115 atoms): 374 to 650 s each on 16 vCPUs (AMD EPYC).", "melt and quench of the insulator on the channel with PET-MAD, 10 runs (250 atoms): 630 to 1,805 s each on 16 vCPUs (AMD EPYC, Intel Xeon).", "r²SCAN relaxation of the stack in our DFT code, 10 runs (250 atoms): 332 to 752 s each on 16 vCPUs (AMD EPYC, Intel Xeon)."]}